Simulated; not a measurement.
{"formula": "CsH3", "space_group": "Cmcm", "property": "relaxed structure and formation energy", "method": {"name": "r²SCAN", "program": "dft", "known_error": "On compounds other than oxides and halides in our tests, it missed measured formation enthalpies by 0.06 eV per atom and volumes by 1.6% on average. Its competing phases and elements may have used any of our builds. Put on one zero, their energies agreed within 0.13 meV per atom in nine of ten, but about one magnetic run in fifty ended in another state."}, "notes": ["A learned potential took the relaxation's first steps, and DFT finished it. No distortion of lower symmetry was looked for, except any that an order of spins or orbitals brings, so the crystal may be unstable against one.", "The hull is built from a list of measured and predicted phases of these elements, in the same method. Most of those were relaxed by a learned potential and then loosely by DFT, which in a few left the potential's cell as it was.", "The formation energy leaves out zero-point energy, which matters with so much hydrogen.", "A label such as H1 counts that element's sites, in the structure's order.", "The formation energy is relative to bcc Cs and H₂ molecules.", "Our list of phases has no other structure of this formula, so none was compared.", "The gap in r²SCAN is typically 20 to 30% too narrow, by our tests."], "structure": {"cell": {"a": 5.11, "b": 10.431, "c": 6.196}, "sites": [["Cs", "4c", 0, 0.1525, 0.25], ["H", "4c", 0, 0.8347, 0.25], ["H", "8g", 0.0739, 0.4411, 0.25]], "relaxed_in": "r²SCAN", "before_relaxation": {"source": "a calculated one from the Alexandria database", "space_group": "Cmcm", "cell": {"a": 4.841, "b": 10.421, "c": 6.06}, "sites": [["Cs", "4c", 0, 0.1488, 0.25], ["H", "4c", 0, 0.8347, 0.25], ["H", "8g", 0.0795, 0.4314, 0.25]]}}, "values": {"formation_energy_eV_per_atom": -0.111, "energy_above_hull_meV_per_atom": 19, "cohesive_energy_eV_per_atom": 2.03, "band_gap_eV": 3.36, "gap_is_direct": false, "least_direct_gap_eV": 3.38, "density_g_per_cm3": 2.73, "volume_Å3_per_atom": 20.64, "magnetic_order": "none", "dimensions_of_bonding": 3, "is_polar": false, "nearest_neighbours_Å": {"H–H": 0.76, "Cs–H": 3.03}, "neighbours": {"Cs": "9 H at 3.03 to 3.31 Å", "H1": "2 H at 2.44 Å (126° apart) and 5 Cs (2 at 3.10, 2 at 3.18 and 1 at 3.31 Å)", "H2": "1 H at 0.76 Å and 2 Cs at 3.03 and 3.10 Å"}, "lowest_mixture_of_other_formulas": [{"formula": "CsH", "space_group": "Fm-3m", "share_of_atoms": 0.5, "formation_energy_eV_per_atom": -0.26, "structure_is_from": "the Materials Project"}, {"formula": "H2", "share_of_atoms": 0.5}], "energy_above_that_mixture_meV_per_atom": 19}, "notes_on_the_results": {"notes": ["The relaxed crystal is itself among the listed phases, one from Alexandria.", "No moments survive from a start with parallel spins.", "The band gap is indirect, from a point near k = (0.03, 0.94, 0.47) to a point near k = (0.19, 1, 0.5). At their nearest, the two edges' k-points lie 0.19 Å⁻¹ apart. The least direct gap lies at a point near k = (0.17, 0.98, 0.49). Here k is in the reciprocal axes of the conventional cell."]}, "run_times": {"relaxation_and_ground_state": ["The learned potential PET-MAD, first guess at the structure, which DFT may not use (8 atoms): 12 s on 4 vCPUs (Intel Xeon).", "r²SCAN single point, 2 runs (8 atoms): 3 s (240 k-points) and 4 s (72 k-points, spin-polarised) on 4 vCPUs (AMD EPYC).", "r²SCAN relaxation (8 atoms, 72 k-points, 6 steps): 4 s on 4 vCPUs (AMD EPYC).", "r²SCAN single point with band energies, 4 runs (8 atoms, 72 k-points): from 3 s (bands at 31 k-points) to 4 s (bands at 39 k-points) on 4 vCPUs (AMD EPYC), summing to 14 s.", "Together these used 2.5 vCPU-minutes."]}}